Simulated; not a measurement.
{"formula": "LaSb", "space_group": "Fm-3m", "property": "the band gap in LAK, TASK, mTASK or HLE17, semilocal stand-ins for a hybrid", "method": {"name": "a meta-GGA made for gaps, starting from the crystal as relaxed in r²SCAN+rVV10", "program": "VASP 6.6.1", "settings": {"functional": "mTASK"}, "run_in": "mTASK", "in_general": "Each meta-GGA is self-consistent on the ground state's structure and magnetic order, without spin–orbit coupling. In our tests against measured gaps, mean errors for s–p semiconductors and wide-gap insulators were: TASK +0.1 and −0.5 eV, mTASK +0.4 and +0.5, LAK −0.2 and −2.4, HLE17 −0.3 and −1.7, and r²SCAN −0.6 and −2.5. All were low for oxides with empty d shells, and TASK averaged −0.7 in oxides and fluorides. VASP gives the levels, and our own scripts find the band edges. Any check in GPAW calls Libxc through a wrapper of our own for LAK and HLE17, and makes some of its PAW files afresh."}, "structure": {"cell": {"a": 6.532}, "sites": [["La", "4a", 0, 0, 0], ["Sb", "4b", 0.5, 0.5, 0.5]], "relaxed_in": "r²SCAN+rVV10", "starting_structure": "a measured one from the Crystallography Open Database"}, "values": {"band_gap_in_mTASK_in_eV": 0.23, "excess_of_the_least_direct_gap_over_the_band_gap_in_mTASK_in_eV": 0.61}, "notes_on_the_results": {"notes": ["Band gap in mTASK, by VASP, on the structure that r²SCAN+rVV10 gave: 0.23 eV, indirect, from Γ to X. The least direct gap is 0.84 eV, at X.", "Band gap in r²SCAN+rVV10 itself, by our DFT code in the ground state: none, as the valence and conduction bands overlap, by at least 0.21 eV. The valence bands' top is at Γ, and the conduction bands' bottom at X."]}, "run_times": {"this_calculation": ["VASP, mTASK ground state and band-edge search (2 atoms, 7×7×7 k-mesh): 65 s on 16 vCPUs (Intel Xeon)."]}}